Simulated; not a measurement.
{"formula": "InPu2Cl6", "space_group": "P-31m", "property": "refractive index and optical absorption", "method": {"name": "r²SCAN+rVV10 by independent particles, moved to HSE06's gap, without excitons, local fields, phonons or spin–orbit coupling", "program": "dft", "known_error": "We have no test on magnets, and in our tests on 54 other crystals with direct gaps over 1.2 eV, it missed the refractive index measured below the gap by 3% on average."}, "notes": ["Spin–orbit coupling, which is left out, splits a partly filled f shell, and may change the gap and this spectrum markedly.", "The onsets share the error of HSE06's gap. We have no test on such magnets, and in our tests on four magnetic dioxides of actinides HSE06 missed the measured gap by 0.3 eV on average.", "The remaining notes are on the crystal's structure and ground state.", "A partly filled 5f shell has several states in r²SCAN, and a calculation can end in one that is up to 0.1 eV per atom above the lowest, with another gap and another ranking of the magnetic orders.", "r²SCAN puts the filled 5f levels of plutonium too high and the empty ones too low, so the real gap may be much wider than r²SCAN's, as it was by 1.5 to 2 eV in our tests of three dioxides.", "r²SCAN+rVV10 can choose the wrong magnetic order, or give one to a crystal that really has none."], "caution": "Some of these results are doubtful; see the notes after them.", "values": {"refractive_index_at_long_wavelengths": 2.39, "electronic_permittivity": 6.06, "refractive_index_at_589_nm": 2.01, "refractive_index_at_589_nm_by_polarisation": {"across c": 1.97, "along c": 2.08}, "birefringence_at_long_wavelengths": 1.285, "birefringence_at_589_nm": 0.297, "abbe_number": null, "onset_of_direct_absorption_at_1_per_μm_eV": 0.68, "onset_above_band_gap_eV": 0.0, "onset_of_direct_absorption_at_10_per_μm_eV": 0.7, "direct_absorption_at_589_nm_per_μm": 0.87, "efficiency_of_an_ideal_solar_cell_0.5_μm_thick_by_direct_absorption_percent": 19.0}, "structure": {"cell": {"a": 7.297, "c": 6.361}, "sites": [["In", "1a", 0, 0, 0], ["Pu", "2d", "1/3", "2/3", 0.5], ["Cl", "6k", 0.3684, 0, 0.2563]], "relaxed_in": "r²SCAN+rVV10", "starting_structure": "a calculated one from the Alexandria database"}, "ground_state": {"method": "r²SCAN+rVV10", "program": "dft", "energy_above_hull_meV_per_atom": 153, "magnetic_order": "ferromagnetic", "kind_of_order_is_decided_in_this_method": false}, "notes_on_the_results": {"notes": ["Every transition is moved up by 0.38 eV, which makes the least direct gap 0.68 eV, as in HSE06. That is also its band gap.", "The transition across r²SCAN+rVV10's least direct gap, at M, is weak: its Kane energy 2|p|²/m is 0.06 eV, as a mean over polarisations (0.09 across c and 0.00 along c). No transition at that point up to 3.0 eV higher has a mean Kane energy of 1 eV. But absorption is strong just above that gap, so the transition across the least direct gap doesn't describe the edge.", "Some polarisation reaches 1 per μm at 0.68 eV. But they don't all reach it at once until 2.17 eV. By axis, it is first reached at 0.68 eV across c and 1.95 eV along c.", "Up to 8 eV, the mean ε₂, smoothed by 0.1 eV, has 5 peaks, of which the lowest in energy and the most prominent are 9.3 at 0.7 eV, 1.3 at 3.1 eV, 3.5 at 5.2 eV and 4.2 at 7.3 eV.", "Light of 589 nm lies above the direct gap, so the index there is the real part of a complex one, which we haven't tested and which can change fast with the wavelength. The mean index rises by 0.1229 from 656 to 486 nm, for an Abbe number of 8.2, which doesn't count, since the crystal absorbs at or near those wavelengths.", "The mean indices, the absorption, its onsets and the efficiency are from n and k averaged over the three principal polarisations, whose permittivities are the eigenvalues of the complex tensor. The electronic permittivity is the mean of those eigenvalues in the static limit, and so needn't be the mean index squared. At 589 nm the three polarisations have indices of 1.84, 2.06 and 2.12, and coefficients 4πk/λ of 0.43, 0.66 and 1.5 per μm. The calculated state has less symmetry than the space group, so the principal polarisations aren't those that the space group singles out, and this spectrum is that of one domain. A figure across c is from ε averaged over that plane. The onsets that are given for single polarisations are for linear ones, which needn't be these. Where the polarisations differ much, a real film or powder can be far from their mean, depending on its grains' size and orientation.", "Sunlight (AM1.5G) offers 61.1 mA/cm² above the band gap of 0.68 eV, of which a film 500 nm thick on a mirror, with no reflection at its front, absorbs 51.6. With only the radiative loss of a perfect absorber with that gap, a film's efficiency would be 19.0%. That is as uncertain as the absorption near the edge.", "Part of the solar current comes from photon energies at which a polarisation has a negative ε₁, and a flat face would reflect over 90% of its light. Leaving those k out would lower the efficiency from 19.0 to 15.6%.", "The shift exceeds the gap that it corrects, so the strength of the absorption near the edge is uncertain. Where that absorption is strong, the index is uncertain too, even at long wavelengths. In a magnet one shift for all transitions is crude, and those within an ion's own shell, which colour many such crystals, are missing. Its magnetic order, with its orbitals, has less symmetry than the given structure, and so adds to any difference between polarisations. Domains, or warmth, would average that part out. With Pu, spin–orbit coupling could lower the edge by anything from almost nothing to about 1.2 eV, and no value from this spectrum is corrected for that. If p, d or f levels of Pu form a band edge, spin–orbit coupling mixes them, which can brighten a weak or forbidden transition, though not one that parity forbids, and can shrink the spread between polarisations. r²SCAN+rVV10 misplaces the f levels of Pu, so the transitions from or to them are unreliable.", "The order of its orbitals, or a slight distortion, splits polarisations that the given structure makes alike, so the spread of the onsets is unsure, and the birefringence may owe something to that order.", "The remaining notes are on the crystal's structure and ground state.", "The ground state's moments on plutonium are the spins alone, without the orbital moments that spin–orbit coupling brings. The real moments on plutonium, and their order, may be quite different, or they may vanish.", "The magnetic order is undecided, since an order that lay near or below parallel spins in rougher runs has no final run on this structure.", "A distortion to a lower symmetry strains the crystal by up to 2.6% and shifts atoms by up to 0.07 Å, which is averaged out in the structure that is given."]}, "run_times": {"this_property": ["HSE06 single point with band energies, 3 runs (9 atoms, 36 k-points, spin-polarised): from 6.1 min to 33 min (both of those: bands at 7 k-points) on 16 vCPUs (Intel Xeon), summing to 46 min.", "PBEsol+U single point, 2 runs (9 atoms, 8 k-points, spin-polarised): 15 to 98 s each on 4 vCPUs (Intel Xeon).", "PBEsol+U search for the lowest filling of the orbitals (9 atoms, 8 k-points, spin-polarised, light settings): 3.3 min on 4 vCPUs (Intel Xeon).", "r²SCAN+rVV10 single point with independent-particle optics, 2 runs (9 atoms, 120 k-points, spin-polarised): 58 s (1 k-point for the optics, 37 empty bands) and 4.1 min (75 empty bands, k·p interpolation between the k-points) on 16 vCPUs (Intel Xeon).", "Together these used 14 vCPU-hours."]}}